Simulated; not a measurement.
{"formula": "HgGeS3", "space_group": "P-1", "property": "relaxed structure and formation energy", "method": {"name": "r²SCAN+rVV10", "program": "dft", "known_error": "On crystals of molecules or chains in our tests, it missed measured formation enthalpies by 0.07 eV per atom and volumes by 3% on average. Its competing phases and elements may have used any of our builds. Put on one zero, their energies agreed within 0.13 meV per atom in nine of ten, but about one magnetic run in fifty ended in another state."}, "notes": ["A learned potential took the relaxation's first steps, and DFT finished it. No distortion of lower symmetry was looked for, except any that an order of spins or orbitals brings, so the crystal may be unstable against one.", "The values with spin–orbit coupling rest on a further run, with no atom moved. All the others leave it out.", "The hull is built from a list of measured and predicted phases of these elements, in the same method. Most of those were relaxed by a learned potential and then loosely by DFT, which in a few left the potential's cell as it was.", "A label such as S1 counts that element's sites, in the structure's order.", "Our list of phases has no other structure of this formula, so none was compared.", "The gap in r²SCAN+rVV10 is typically 20 to 30% too narrow, by our tests."], "caution": "Some of these results are doubtful; see the notes after them.", "structure": {"cell": {"a": 6.541, "b": 6.245, "c": 7.112, "alpha": 88.25, "beta": 91.54, "gamma": 55.14}, "sites": [["Hg", "2i", 0.3002, -0.1598, 0.165], ["Ge", "2i", 0.1013, 0.3288, 0.6798], ["S", "2i", 0.1117, 0.9733, 0.742], ["S", "2i", 0.2794, 0.3103, 0.4079], ["S", "2i", 0.2836, 0.3798, 0.9245]], "relaxed_in": "r²SCAN+rVV10", "before_relaxation": {"source": "a calculated one from the Alexandria database", "space_group": "P-1", "cell": {"a": 5.617, "b": 7.179, "c": 8.964, "alpha": 66.43, "beta": 85.3, "gamma": 67.26}, "sites": [["Hg", "2i", 0.1522, 0.1163, 0.0823], ["Ge", "2i", 0.1096, 0.3062, 0.6561], ["S", "2i", 0.1217, 0.9718, 0.7081], ["S", "2i", 0.2807, 0.4095, 0.4147], ["S", "2i", 0.3389, 0.3082, 0.8505]]}}, "values": {"formation_energy_eV_per_atom": -0.322, "energy_above_hull_meV_per_atom": 15, "cohesive_energy_eV_per_atom": 3.13, "band_gap_eV": 2.13, "gap_is_direct": false, "least_direct_gap_eV": 2.16, "density_g_per_cm3": 5.16, "volume_Å3_per_atom": 23.8, "magnetic_order": "none", "formation_energy_with_spin_orbit_eV_per_atom": -0.324, "band_gap_with_spin_orbit_eV": 2.12, "least_direct_gap_with_spin_orbit_eV": 2.15, "dimensions_of_bonding": 1, "is_polar": false, "nearest_neighbours_Å": {"Ge–S": 2.21, "Hg–S": 2.36}, "neighbours": {"Hg": "3 S (1 at 2.36, 1 at 2.37 and 1 at 3.12 Å, the nearest two 175° apart) [HgS₃, flat, with angles of 90, 91 and 175°; 2 more S at 3.39 to 3.44 Å]", "Ge": "4 S at 2.21 to 2.26 Å [GeS₄ tetrahedron, angles 96 to 115°]", "S1": "1 Ge at 2.21 Å and 2 Hg at 2.37 and 3.12 Å", "S2": "2 Ge at 2.25 and 2.26 Å (84° apart)", "S3": "1 Ge at 2.22 Å and 1 Hg at 2.36 Å (Ge–S–Hg 102°)"}, "shortest_distances_of_other_pairs_Å": {"Ge–Ge": 3.02, "Hg–Ge": 3.53, "Hg–Hg": 3.89}, "lowest_mixture_of_other_formulas": [{"formula": "GeS2", "space_group": "I-42d", "share_of_atoms": 0.6, "formation_energy_eV_per_atom": -0.399, "structure_is_from": "the Materials Project"}, {"formula": "HgS", "space_group": "P3_221", "share_of_atoms": 0.4, "formation_energy_eV_per_atom": -0.242, "structure_is_from": "the Materials Project"}], "energy_above_that_mixture_meV_per_atom": 15}, "notes_on_the_results": {"notes": ["The crystal's relaxation moved far from the starting structure.", "Through its 3 S, Hg shares an edge with 1 Hg, and corners with 3 Ge. Through its 4 S, Ge shares an edge with 1 Ge, and corners with 3 Hg.", "The strongest bonds, judged by their lengths, form chains, and the shortest contact between those is Hg–S at 3.12 Å.", "The formation energy is relative to solid Hg, diamond Ge and orthorhombic S₈.", "No moments survive from a start with parallel spins.", "The band gap is indirect, from a point near k = (0.61, 0.23, −0.03) to a point near k = (−0.32, 0.28, 0.1). At their nearest, the two edges' k-points lie 0.13 Å⁻¹ apart. The least direct gap lies at a point near k = (−0.36, 0.22, 0.05). Here k is in the reciprocal axes of the conventional cell."]}, "run_times": {"relaxation_and_ground_state": ["The learned potential PET-MAD, first guess at the structure, which DFT may not use (10 atoms): 13 s on 4 vCPUs (AMD EPYC).", "r²SCAN+rVV10 single point (10 atoms, 48 k-points, spin-polarised): 11 s on 16 vCPUs (Intel Xeon).", "r²SCAN+rVV10 single point (10 atoms, 32 k-points): 15 s on 4 vCPUs (Intel Xeon).", "r²SCAN+rVV10 relaxation, 3 runs (10 atoms): from 3 s (48 k-points, 2 steps) to 30 s (48 k-points, 21 steps) on 16 vCPUs, summing to 49 s.", "r²SCAN+rVV10 single point with band energies, 3 runs (10 atoms, 48 k-points): from 7 s (bands at 39 k-points) to 14 s (bands at 176 k-points) on 16 vCPUs (Intel Xeon), summing to 29 s.", "r²SCAN+rVV10+SOC single point with band energies (10 atoms, 32 k-points, bands at 15 k-points): 17 s on 16 vCPUs (Intel Xeon).", "Together these used 30 vCPU-minutes."]}}